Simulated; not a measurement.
{"fragment": "Ir(EtCp)(cod)", "formula": "IrC15H21", "abbreviations": {"EtCp": "ethylcyclopentadienyl, C7H9", "cod": "1,5-cyclooctadiene, C8H12"}, "face": "Ir(100)", "about": "Part of a network of reactions for the thermal atomic layer deposition of Ir on itself. The slab was cut from the crystal at rev-vdW-DF2's lattice (a = 3.859 Å), and is 7.7 Å thick, with its lowest 60% of atoms held. In rev-vdW-DF2 its surface energy is 22% above that of the lowest face that was tried, (111). In rev-vdW-DF2's tests of this slab with Cl, CO and an adatom, a finer k-mesh than the energies' moved an energy of adsorption by up to 0.009 eV (0.5%), a wider cell (where the site was the same) by 0.02 eV (0.9%), and more held layers by 0.06 eV (3.3%), where the percentages are of those energies' mean size. This face is as it was cut. A real clean Ir(100) takes on a denser, nearly hexagonal top layer, which many adsorbates undo, and which wasn't calculated.", "method": "Plane-wave PAW DFT. rev-vdW-DF2 made the structures and vibrations, from starts that learned potentials proposed, and r²SCAN+rVV10, optB88-vdW and RPBE are single points on those structures. optB88-vdW is close kin to rev-vdW-DF2, so their agreement shows little, and RPBE has no dispersion, so it binds large fragments too weakly. A star marks what is adsorbed. Each fragment is alone in its cell on a clean face, where a film that grows is crowded and rough. Energies are electronic, with no zero-point energy unless they say so. The slab is Ir125, with its lowest 75 atoms held, in a cell of 1.86 nm² by 27.5 Å, with a dipole correction. Its k-mesh is 2×2 shifted for structures and 3×3 shifted for energies, which are extrapolated from a Gaussian smearing of 0.2 eV. Each energy had a search for lower electronic states. rev-vdW-DF2's also tested for a magnet, and the other methods have spin only where it found one. Free molecules and solids were relaxed in rev-vdW-DF2 too, in cells and meshes of their own, and each method has one cutoff for them and the slab. Atoms count as bonded within 1.22 times the sum of their covalent radii plus 0.1 Å, and hollows of different stacking aren't told apart. Wavenumbers are with the slab held still, so by the reduced mass the stretch of a bond to one of its atoms is too low, by up to about half where that atom is much the lighter.", "search": "The learned potential PET-MAD relaxed 112 starts, which were made by bringing the free molecule down onto the face, so a form that lies behind a barrier isn't among them. It then tried 96 changes to the lowest. Another learned potential relaxed 144 more starts. DFT relaxed 4 of the proposed structures. Its metal stayed off the slab. ", "known_errors": ["Against 9 binding energies of H, O and small molecules on Ru, Rh and Ir, derived from measurements, the mean absolute error was 0.33 eV (29% of the mean size) in rev-vdW-DF2, 0.49 (43%) in r²SCAN+rVV10, 0.33 (29%) in optB88-vdW and 0.29 (25%) in RPBE. In rev-vdW-DF2, all of them were too strong. RPBE's error is mostly that of NH₃ and two alkanes, which it binds too weakly or not at all. In rev-vdW-DF2, 7 differences between them of over 0.2 eV (0.61 on average) were 25% off, and 100% had the right sign. So rev-vdW-DF2 missed our pass mark (0.2 eV and 25%, with differences under 50% off and 85% right in sign). Trends between faces are barely tested. No measured case had a halogen, a precursor or a large ligand, or was on Mo or a compound.", "In all 26 whole reactions that were checked against tabulated enthalpies (of metal halides, carbonyls and RuO₄), all four methods put the way from the gaseous precursor to the film too far uphill, by a mean 1.6 to 1.9 eV a molecule (47% to 57% of the mean size). Their spread doesn't show this error, and how it's shared among the steps is unknown.", "A random 75 early fragments were searched again, about three times as hard and from another seed. In rev-vdW-DF2 that found a state over 0.1 eV lower (3% of a mean formation energy) in 6 of them, by at most 0.8 eV. The larger ones among them had had about 50 to 65 starts on PET-MAD, where later ones have 112."], "adsorption_energy_eV": {"reaction": "Ir(EtCp)(cod)(g) → Ir(EtCp)(cod)*", "rev-vdW-DF2": -1.81, "r²SCAN+rVV10": -2.23, "optB88-vdW": -1.83, "RPBE": 0.14, "range": "2.37 eV, 158% of their mean size (0.42 eV without RPBE)", "signs": "differ, but only by RPBE's"}, "formation_energy_eV": {"reaction": "Ir(solid) + 15 CH4(g) → Ir(EtCp)(cod)* + 19.5 H2(g)", "rev-vdW-DF2": 13.59, "r²SCAN+rVV10": 15.04, "optB88-vdW": 13.54, "RPBE": 17.82, "range": "4.28 eV, 29% of their mean size (1.50 eV without RPBE)", "signs": "agree"}, "desorption": {"about": "Whole, by detailed balance with an ideal gas, assuming that every collision sticks with no barrier, on 15 sites a nm². It may react sooner. The adsorbate's atoms vibrate harmonically on a rigid slab, with imaginary modes and those under 50 cm⁻¹ raised to that, which understates the entropy of what is loosely bound.", "°C": [200, 300, 400], "rev-vdW-DF2_zero_point_change_on_adsorbing_eV": -0.07, "free_energy_of_adsorption_at_10_Pa_eV": {"rev-vdW-DF2": [-0.42, -0.13, 0.16], "r²SCAN+rVV10": [-0.84, -0.55, -0.26], "optB88-vdW": [-0.45, -0.15, 0.13]}, "log10_rate_constant_per_s": {"rev-vdW-DF2": [-0.9, 2.5, 4.7], "r²SCAN+rVV10": [-5.4, -1.3, 1.6], "optB88-vdW": [-1.1, 2.2, 4.5], "range": [4.5, 3.8, 3.1]}, "unbound_at_this_structure_or_too_weakly_bound_for_a_rate_in": ["RPBE"]}, "in_rev-vdW-DF2": {"bonded": "C to 1 Ir (×3)", "bonds_to_the_slab_Å": {"C12–Ir(s)": [2.21], "C14–Ir(s)": [2.15], "C16–Ir(s)": [2.25]}, "own_bonds_Å": {"C2–C6": 1.52, "Ir1–C9": 2.29, "C6–C9": 1.5, "Ir1–C10": 2.21, "C9–C10": 1.43, "Ir1–C12": 2.46, "C10–C12": 1.49, "Ir1–C14": 2.39, "C12–C14": 1.51, "Ir1–C16": 2.5, "C9–C16": 1.48, "C14–C16": 1.52, "Ir1–C18": 2.14, "Ir1–C20": 2.14, "C18–C20": 1.43, "C20–C22": 1.52, "C22–C25": 1.54, "Ir1–C28": 2.09, "C25–C28": 1.53, "Ir1–C30": 2.1, "C28–C30": 1.44, "C30–C32": 1.51, "C18–C35": 1.52, "C32–C35": 1.54}, "bader_charge_e": 0.23, "bader_charges_e": {"Ir1": 0.53, "C2": 0.02, "C6": 0.05, "C9": -0.08, "C10": -0.14, "C12": -0.13, "C14": -0.21, "C16": -0.14, "C18": -0.08, "C20": -0.09, "C22": 0.06, "C25": 0.05, "C28": -0.07, "C30": -0.06, "C32": 0.06, "C35": 0.05}, "work_function_eV": {"clean": 5.81, "with_it": 4.22}, "d_band_centre_of_the_bonded_atoms_when_clean_eV": -2.03, "largest_move_of_a_slab_atom_Å": 0.07, "wavenumbers_cm-1": "21 26 49 56 59 69 88 102 126 159 168 178 190 224 237 252 258 316 322 362 380 399 413 428 474 485 503 524 573 583 589 678 688 706 736 750 774 797 803 820 823 849 864 865 876 883 892 904 923 960 962 965 986 988 992 995 1041 1045 1059 1072 1115 1142 1155 1166 1174 1194 1201 1213 1219 1225 1236 1265 1280 1284 1312 1315 1316 1344 1347 1356 1385 1393 1401 1423 1430 1436 1438 1442 1444 1467 2731 2907 2910 2915 2918 2951 2958 2959 2966 2967 2976 2980 2987 2992 3001 3002 3012 3014 3017 3018 3099", "poses_and_their_eV_above_it_on_the_structures_mesh": [["C to 1 Ir (×3)", 0.0], ["C to 1 Ir (×5)", 0.06]], "structure_Å": "Ir1 0.00 0.00 4.31; C2 0.64 3.73 3.65; H3 0.41 4.75 3.98; H4 1.38 3.81 2.83; H5 1.11 3.18 4.48; C6 -0.63 3.03 3.17; H7 -1.04 3.59 2.30; H8 -1.42 3.06 3.93; C9 -0.43 1.60 2.74; C10 -1.44 0.59 2.74; H11 -2.49 0.77 2.96; C12 -0.93 -0.67 2.13; H13 -1.28 -1.63 2.54; C14 0.57 -0.46 2.04; H15 1.26 -1.19 2.50; C16 0.81 1.03 2.19; H17 1.78 1.38 2.57; C18 1.63 0.10 5.70; H19 2.49 0.54 5.18; C20 1.34 -1.27 5.40; H21 2.02 -1.78 4.71; C22 0.57 -2.20 6.32; H23 0.31 -3.10 5.74; H24 1.21 -2.53 7.16; C25 -0.73 -1.55 6.85; H26 -1.48 -2.34 7.03; H27 -0.56 -1.07 7.82; C28 -1.30 -0.54 5.87; H29 -2.27 -0.80 5.44; C30 -1.00 0.87 5.93; H31 -1.79 1.55 5.58; C32 -0.07 1.50 6.95; H33 -0.55 1.55 7.94; H34 0.11 2.54 6.64; C35 1.28 0.75 7.03; H36 2.07 1.46 7.31; H37 1.26 -0.01 7.82; Ir(s) -1.65 -0.96 0.06; Ir(s) 1.07 -0.98 0.01; Ir(s) 1.06 1.74 0.07"}, "run_times": ["a search for a fragment's poses with the learned potential PET-MAD (162 atoms): 2,033 s on 16 vCPUs (AMD EPYC).", "relaxations with a learned potential, and not DFT (162 atoms): 46 s on one shared H100.", "rev-vdW-DF2 relaxation of a slab, 5 runs (125 to 162 atoms): 186 to 4,344 s each on 16 vCPUs (AMD EPYC, Intel Xeon).", "a run of the DFT code that needed more memory, 3 runs (125 to 162 atoms): 276 to 415 s each on 16 vCPUs (AMD EPYC, Intel Xeon).", "rev-vdW-DF2 single point on a slab, with a search for lower electronic states, 3 runs (125 to 162 atoms): 533 to 1,316 s each on 32 vCPUs (AMD EPYC, Intel Xeon).", "r²SCAN+rVV10 single point on a slab, with a search for lower electronic states, 2 runs (125 to 162 atoms): 524 to 1,212 s each on 16 vCPUs (AMD EPYC, Intel Xeon).", "optB88-vdW single point on a slab, with a search for lower electronic states, 2 runs (125 to 162 atoms): 178 to 267 s each on 16 vCPUs (AMD EPYC, Intel Xeon).", "RPBE single point on a slab, with a search for lower electronic states, 2 runs (125 to 162 atoms): 165 to 288 s each on 16 vCPUs (AMD EPYC, Intel Xeon).", "rev-vdW-DF2 single point on a slab, with a search for lower electronic states (125 atoms): 92 s on 16 vCPUs (AMD EPYC).", "rev-vdW-DF2 force constants of an adsorbate by finite differences in the DFT code, 7 runs (162 atoms): 1,323 to 5,387 s each on 16 vCPUs (AMD EPYC, Intel Xeon)."]}